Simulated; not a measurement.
{"formula": "MgTe", "space_group": "P6_3mc", "property": "core-level shift in X-ray photoemission", "of": {"line": "Te 3d", "reference": "NiTe₂, in space group 164"}, "method": {"name": "r²SCAN without spin–orbit coupling, with a core electron taken out of one atom in a supercell of 72 atoms, and the valence electrons relaxed (ΔSCF). Our own script subtracts the reference crystal's result", "program": "VASP 6.6.1, with our DFT code and pydefect 0.10.1 for a charged supercell's images", "known_error": "In our tests on 31 lines of mostly covalent crystals with a gap and no oxygen or halogen, it missed the measured shifts by 0.3 eV on average, usually too high, and by about 0.9 in diamond, AlN and ZnS, while in ionic oxides most shifts were about 1 eV too high."}, "notes": ["The hole leaves the supercell charged. The screening part includes a correction of +0.31 eV for its periodic images, with the electrons' permittivity of 4.9 to 5.0 that our DFT code gives in r²SCAN.", "Counted from the valence band's top, as the known error's measurements of such crystals are too, a shift tells as much of that top as of the atom's charge. Counted from the Fermi level, as most spectra are, the line would lie higher by up to that top's real distance from the conduction band. The top is r²SCAN's, whose error differs between kinds of state, so a small shift between two crystals with unlike tops may be the functional's.", "If the valence band's top is mainly of the p states of Te, spin–orbit coupling would raise it, and the shift with it, by tenths of an eV.", "A positive shift is a higher binding energy than the reference's. The initial-state part is from the level's depth in the ground state, and the screening part is positive where the hole is screened less well than in the reference. Satellites, vibrations and surfaces are left out.", "The level's depth is from the crystal's own cell, and the screening part from two runs of the supercell with the same settings, with the hole and without. There the hole's atom is a species of its own, and the others may have softer PAW files.", "The reference was calculated at its measured structure.", "The remaining notes are on the crystal's structure and ground state.", "The gap in r²SCAN+rVV10 is typically 20 to 30% too narrow, by our tests.", "With spin–orbit coupling a gap in r²SCAN+rVV10 is usually too narrow, so it needn't be nearer the real one than the gap without."], "values": {"binding_energy_from_the_valence_band_top_eV": 571.53, "binding_energy_shift_eV": -1.09, "initial_state_part_eV": -2.56, "screening_part_eV": 1.46, "counted_from": "the valence band's top", "reference_counted_from": "the Fermi level"}, "structure": {"cell": {"a": 4.56, "c": 7.424}, "sites": [["Mg", "2b", "1/3", "2/3", 0], ["Te", "2b", "1/3", "2/3", 0.3762]], "relaxed_in": "r²SCAN+rVV10", "starting_structure": "a measured one from the Crystallography Open Database"}, "ground_state": {"method": "r²SCAN+rVV10", "program": "our DFT code", "energy_above_hull_meV_per_atom": 0, "magnetic_order": "none"}, "run_times": {"this_property": ["Our DFT code, r²SCAN DFPT permittivity and Born charges with their ground state (4 atoms, 75 k-points, 320-point k-mesh for the density and further k-points of its own for the field's response): 26 s on 4 vCPUs (AMD EPYC).", "pydefect, image-charge correction: 3 s on 4 vCPUs (Intel Xeon).", "Its runs, timed or not, include those on its reference."]}}